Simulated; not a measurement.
{"formula": "MnIn2TeO8", "space_group": "Cmmm", "property": "band gap", "method": {"name": "HSE06, without phonons or spin–orbit coupling, but for the values that name the coupling", "program": "dft", "known_error": "In our tests on 44 magnetic insulators of 3d metals, HSE06 missed the measured gap, mostly an edge of absorption, by 0.7 eV on average, and was usually too wide."}, "notes": ["Whether the gap is direct is judged in the zone of the magnetic cell, which is twice as large as the crystal's primitive cell and folds its bands.", "Excitations within a partly filled d shell can absorb light far below this gap.", "That is with the moments along c, and is only an estimate, since a magnet's band edges may be other states in the two methods.", "The remaining notes are on the crystal's structure and ground state.", "r²SCAN+U can choose the wrong magnetic order, or give one to a crystal that really has none."], "structure": {"cell": {"a": 6.568, "b": 6.913, "c": 6.203}, "sites": [["Mn", "2a", 0, 0, 0], ["In", "4l", 0, 0.5, 0.2424], ["Te", "2d", 0, 0, 0.5], ["O", "4g", 0.2819, 0, 0], ["O", "4h", 0.2901, 0, 0.5], ["O", "8n", 0, 0.1774, 0.2545]], "relaxed_in": "r²SCAN+U (U = 1.7 eV on Mn)", "starting_structure": "a guess, made by putting other elements into a known structure and scaling its cell"}, "values": {"band_gap_eV": 2.55, "gap_type": "indirect", "least_direct_gap_eV": 2.62, "band_gap_with_spin_orbit_eV": 2.55, "sizes_of_the_largest_moments_within_atomic_spheres_μB": {"Mn": 2.65}}, "ground_state": {"method": "r²SCAN+U", "program": "dft", "energy_above_hull_meV_per_atom": 94, "band_gap_eV": 1.32, "band_gap_with_spin_orbit_eV": 1.32, "magnetic_order": "antiferromagnetic"}, "notes_on_the_results": {"notes": ["Spin–orbit coupling doesn't change the gap in r²SCAN+U on this structure, and so is taken not to change HSE06's."]}, "run_times": {"this_property": ["HSE06 single point with band energies (24 atoms, 30 k-points, bands at 7 k-points, spin-polarised): 1.8 min on 16 vCPUs (AMD EPYC)."]}}